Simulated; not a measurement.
{"formula": "Cs2PaS3", "space_group": "Cmcm", "property": "relaxed structure and formation energy", "method": {"name": "r²SCAN+rVV10", "program": "dft", "known_error": "On compounds of Pa to Cm in our tests, with or without rVV10, it missed over 50 measured formation enthalpies by 0.07 to 0.08 eV per atom and 147 volumes by 2.2% on average. Its competing phases and elements may have used any of our builds. Put on one zero, their energies agreed within 0.13 meV per atom in nine of ten, but about one magnetic run in fifty ended in another state."}, "notes": ["A learned potential took the relaxation's first steps, and DFT finished it. No distortion of lower symmetry was looked for, except any that an order of spins or orbitals brings, so the crystal may be unstable against one.", "The values with spin–orbit coupling rest on a further run, with no atom moved and the spins started along c. All the others leave it out. With Pa to Cm we haven't tested the coupling's effect on the formation energy against measurement, and it can differ much between functionals and between programs.", "The hull is built from a list of measured and predicted phases of these elements, in the same method. Most of those were relaxed by a learned potential and then loosely by DFT, which in a few left the potential's cell as it was.", "In our tests the cohesive energies of Th to Cm missed by up to 1 eV per atom.", "A label such as S1 counts that element's sites, in the structure's order.", "The formation energy is relative to bcc Cs, tetragonal Pa and orthorhombic S₈.", "Few compounds of Pa have been made, so a missing competing phase is likelier than usual.", "A partly filled 5f shell has several states in r²SCAN, and a calculation can end in one that is up to 0.1 eV per atom above the lowest, with another gap and another ranking of the magnetic orders.", "The moments on protactinium are the spins alone, without the orbital moment, which opposes the spin and is usually as large or larger. The real moments on protactinium, and their order, may be quite different, or they may vanish.", "Protactinium has no stable isotope, so this crystal is radioactive.", "With spin–orbit coupling a gap in r²SCAN+rVV10 is usually too narrow, so it needn't be nearer the real one than the gap without.", "r²SCAN+rVV10 can choose the wrong magnetic order, or give one to a crystal that really has none."], "caution": "Some of these results are doubtful; see the notes after them.", "structure": {"cell": {"a": 12.945, "b": 9.285, "c": 7.388}, "sites": [["Cs", "8g", 0.1572, 0.16, 0.25], ["Pa", "4c", 0, 0.5866, 0.25], ["S", "4c", 0, 0.8581, 0.25], ["S", "8e", 0.3617, 0, 0]], "relaxed_in": "r²SCAN+rVV10", "before_relaxation": {"source": "a calculated one from the Alexandria database", "space_group": "Cmcm", "cell": {"a": 13.373, "b": 9.36, "c": 7.42}, "sites": [["Cs", "8g", 0.1586, 0.1544, 0.25], ["Pa", "4c", 0, 0.5839, 0.25], ["S", "4c", 0, 0.8545, 0.25], ["S", "8e", 0.3655, 0, 0]]}}, "values": {"formation_energy_eV_per_atom": -1.685, "energy_above_hull_meV_per_atom": 62, "cohesive_energy_eV_per_atom": 4.63, "band_gap_eV": 0.5, "gap_is_direct": false, "least_direct_gap_eV": 0.51, "density_g_per_cm3": 4.44, "volume_Å3_per_atom": 37.0, "magnetic_order": "ferromagnetic", "kind_of_order_is_decided_in_this_method": false, "net_moment_μB_per_formula_unit": 1.0, "formation_energy_with_spin_orbit_eV_per_atom": -1.687, "band_gap_with_spin_orbit_eV": 0.35, "dimensions_of_bonding": 3, "is_polar": false, "nearest_neighbours_Å": {"Pa–S": 2.52, "Cs–S": 3.46}, "neighbours": {"Cs": "7 S (5 at 3.46 to 3.67 and 2 at 4.22 Å) and 1 Cs at 4.07 Å [1 more S at 4.80 Å]", "Pa": "5 S (1 at 2.52 and 4 at 2.69 Å) [PaS₅ square pyramid]", "S1": "1 Pa at 2.52 Å and 6 Cs (2 at 3.46 and 4 at 4.22 Å)", "S2": "2 Pa at 2.69 Å (97° apart) and 4 Cs (2 at 3.55 and 2 at 3.67 Å)"}, "lowest_mixture_of_other_formulas": [{"formula": "Cs2Pa2S5", "space_group": "Cmce", "share_of_atoms": 0.75, "formation_energy_eV_per_atom": -1.855, "structure_is_from": "OQMD"}, {"formula": "Cs2S", "space_group": "Pnma", "share_of_atoms": 0.25, "formation_energy_eV_per_atom": -1.279, "structure_is_from": "the Materials Project"}], "energy_above_that_mixture_meV_per_atom": 26}, "notes_on_the_results": {"notes": ["The lowest orders that were compared lie within 1 meV per magnetic atom of each other, so in this method the crystal would order only below about 10 K, if at all, unless other pairs of spins couple more strongly.", "Through its 5 S, Pa shares edges with 2 Pa. That count leaves out Cs.", "The crystal lies 62 meV per atom above another structure of this formula, one built by analogy with a form of K₂PaS₃, in space group C2/m. That structure has a formation energy of −1.747 eV per atom and 33.0 Å³ per atom, and is listed with 12 atoms in its primitive cell. On its own mesh of k-points, that structure's gap is 0.8 eV in r²SCAN+rVV10 (a full calculation may find another magnetic order, and a gap that differs by about 1 eV).", "The relaxed crystal is itself among the listed phases, one from Alexandria.", "The magnetic order is undecided, since the lowest states are too close to rank with confidence.", "The band gap is indirect, from the zone-boundary point k = (0.5, 0.5, 0) to the zone-boundary point k = (1, 0, 0). Both edges of the gap belong to the majority spin. The least direct gap within one spin lies at a point near k = (0, 0.67, 0). r²SCAN puts the filled 5f levels of protactinium too high and the empty ones too low, so the real gap may be much wider than r²SCAN's. Here k is in the reciprocal axes of the conventional cell.", "Spin–orbit coupling changes the gap by at most a third, and on average narrows the direct gaps by under a third of the least one, so the bands are taken not to be inverted by it."]}, "run_times": {"relaxation_and_ground_state": ["The learned potential PET-MAD, first guess at the structure, which DFT may not use (12 atoms): 16 s on 4 vCPUs (AMD EPYC).", "r²SCAN+rVV10 single point, 5 runs (12 atoms): from 16 s (48 k-points, light settings) to 46 s (48 k-points, spin-polarised, light settings) on 4 vCPUs (Intel Xeon), summing to 2.9 min.", "r²SCAN+rVV10 single point, 9 runs (spin-polarised): from 9 s (24 atoms, 24 k-points, light settings) to 23 s (12 atoms, 128 k-points) on 16 vCPUs, summing to 2.5 min.", "r²SCAN+rVV10 relaxation, 4 runs (spin-polarised): from 13 s (12 atoms, 96 k-points, 2 steps) to 45 s (24 atoms, 48 k-points, 2 steps) on 16 vCPUs (Intel Xeon), summing to 1.8 min.", "r²SCAN+rVV10 single point with band energies, 3 runs (12 atoms, spin-polarised): from 20 s (96 k-points, bands at 28 k-points) to 27 s (36 k-points, bands at 16 k-points) on 16 vCPUs (Intel Xeon), summing to 71 s.", "r²SCAN+rVV10+SOC single point with band energies, 2 runs (12 atoms, 36 k-points): 37 s (bands at 16 k-points) and 58 s (with a search for the band edges over many further k-points) on 16 vCPUs (Intel Xeon).", "Together these used 2.1 vCPU-hours."]}}